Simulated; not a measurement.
{"formula": "C13H14O3S2", "space_group": "P2_1", "property": "spin–orbit splittings at the band edges", "method": {"name": "r²SCAN with spin–orbit coupling", "program": "dft", "known_error": "In our tests on 11 semiconductors with no atom heavier than tellurium, r²SCAN's split-off energies were typically 5% under the measured ones (in Carrier and Wei, arXiv:cond-mat/0403409), while its gaps are usually too narrow, and its spin splittings have had only one test against measurement (Sakano et al., arXiv:1205.3005)."}, "notes": ["The bands, and so the gap, were made self-consistent with spin–orbit coupling, with no atom moved.", "Coordinates of k are in the reciprocal axes of the conventional cell.", "The remaining notes are on the crystal's structure and ground state.", "In a crystal of molecules, the gap in r²SCAN+rVV10 was typically 35 to 45% narrower than by G₀W₀ in our tests."], "structure": {"cell": {"a": 8.469, "b": 5.902, "c": 12.976, "beta": 99.17}, "sites": [["C", "2a", 0.0396, 0, 0.3187], ["C", "2a", 0.0572, 0.2089, 0.3689], ["C", "2a", 0.0693, 0.7945, 0.587], ["C", "2a", 0.1022, 0.3764, 0.6878], ["C", "2a", 0.1527, 0.2531, 0.0086], ["C", "2a", 0.1903, 0.2077, 0.1246], ["C", "2a", 0.2122, 0.6741, 0.5916], ["C", "2a", 0.2265, 0.4639, 0.6423], ["C", "2a", 0.2613, 0.1409, 0.9441], ["C", "2a", 0.3479, 0.7674, 0.5435], ["C", "2a", 0.3878, 0.8785, 0.8314], ["C", "2a", 0.3954, 0.2296, 0.9123], ["C", "2a", 0.4676, 0.0802, 0.8481], ["H", "2a", 0.0278, 0.2114, 0.9799], ["H", "2a", 0.0566, 0.9577, 0.5482], ["H", "2a", 0.1141, 0.2139, 0.7272], ["H", "2a", 0.1134, 0.3089, 0.1664], ["H", "2a", 0.1677, 0.3032, 0.3731], ["H", "2a", 0.164, 0.4365, 0.9996], ["H", "2a", 0.3149, 0.2433, 0.1549], ["H", "2a", 0.3375, 0.3696, 0.6475], ["H", "2a", 0.3264, 0.9428, 0.519], ["H", "2a", 0.3647, 0.6695, 0.4744], ["H", "2a", 0.4155, 0.734, 0.7865], ["H", "2a", 0.4396, 0.398, 0.9344], ["H", "2a", 0.4261, 0.6191, 0.1848], ["H", "2a", 0.4602, 0.757, 0.5979], ["O", "2a", 0.1606, 0.9682, 0.143], ["O", "2a", 0.1839, 0.648, 0.2566], ["O", "2a", 0.345, 0.9929, 0.309], ["S", "2a", 0.1974, 0.8901, 0.2616], ["S", "2a", 0.2254, 0.8713, 0.8946]], "relaxed_in": "r²SCAN+rVV10", "starting_structure": "a measured one from the Crystallography Open Database"}, "values": {"r²SCAN_gap_without_the_coupling_eV": 3.54, "r²SCAN_gap_with_the_coupling_eV": 3.54, "valence_top_at": "zone-boundary point k = (0.5, 0, −0.5)", "conduction_bottom_at": "Γ", "valence_spin_splitting_meV": 0, "valence_spin_splitting_coefficient_α_eV_Å": "under 0.05", "conduction_spin_splitting_meV": 0, "conduction_spin_splitting_coefficient_α_eV_Å": "under 0.05"}, "ground_state": {"method": "r²SCAN+rVV10", "program": "dft", "energy_above_hull_meV_per_atom": 193, "magnetic_order": "none"}, "notes_on_the_results": {"notes": ["Without the coupling, neither edge is a threefold level that lies clear of the other bands, so no split-off energy is given.", "Spins at the valence edge: the band's two branches lie within 1 meV of each other. Near the zone-boundary point k = (0.5, 0, −0.5) they have no splitting that is linear in k, or one with a coefficient under 0.05 eV Å.", "Spins at the conduction edge: the band's two branches lie within 1 meV of each other. Near Γ they have no splitting that is linear in k, or one with a coefficient under 0.05 eV Å."]}, "run_times": {"this_property": ["r²SCAN single point, 2 runs (64 atoms): 14 s (18 k-points) and 16 s (72 k-points) on 16 vCPUs.", "r²SCAN single point with band energies, 3 runs (64 atoms, 18 k-points): from 31 s (bands at 11 k-points) to 43 s (bands at 43 k-points) on 16 vCPUs (Intel Xeon), summing to 1.9 min.", "r²SCAN+SOC single point with band energies (64 atoms, 18 k-points, with a search for the band edges over many further k-points): 4.1 min on 16 vCPUs (Intel Xeon).", "Together these used 1.7 vCPU-hours."]}}